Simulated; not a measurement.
{"formula": "PuH2Cl8", "space_group": "P-1", "property": "effective masses", "method": {"name": "r²SCAN+rVV10 without spin–orbit coupling or phonons, as the bare bands' conductivity masses, averaged over each edge's carriers at 300 K", "program": "The DFT code and BoltzTraP2 26.3.1", "known_error": "We have no test on magnets or on crystals of molecules or on bands as narrow as its electrons' and holes', whose masses depend strongly on the functional, and whose real carriers often hop as small polarons."}, "notes": ["A carrier's mass is the harmonic mean over directions.", "The distance to the next band is the least at one k-point, among the states within 0.1 eV of the edge.", "A density-of-states mass is that of one band with both spins which would hold as many carriers.", "The moments are held in their order, which a real crystal may have lost at 300 K. Another order, even of nearly the same energy, can halve or double a heavy mass.", "In reality an actinide's 5f bands are much changed by spin–orbit coupling and by correlation, which are left out, so the figures for any edge that is made of them are only a rough guide.", "Coordinates of k are in the reciprocal axes of the conventional cell.", "The remaining notes are on the crystal's structure and ground state.", "A partly filled 5f shell has several states in r²SCAN, and a calculation can end in one that is up to 0.1 eV per atom above the lowest, with another gap and another ranking of the magnetic orders. An order of the 5f electrons can distort a crystal far more here than it really does: in our tests it strained a cubic one by 3.5%.", "r²SCAN puts the filled 5f levels of plutonium too high and the empty ones too low, so the real gap may be much wider than r²SCAN's, as it was by 1.5 to 2 eV in our tests of three dioxides.", "r²SCAN+rVV10 can choose the wrong magnetic order, or give one to a crystal that really has none."], "caution": "Some of these results are doubtful; see the notes after them.", "values": {"electron_mass_mₑ": 14, "electron_masses_by_direction_mₑ": {"at 2° from a": 6.3, "at 16° from b": 29, "at 16° from the normal to the ab plane": 43}, "electron_density_of_states_mass_mₑ": 8.0, "effective_density_of_conduction_states_at_300_K_per_cm3": 5.6e+20, "conduction_bottom_at": "zone-boundary point k = (0, 0, 0.5)", "distance_to_the_next_conduction_band_of_its_spin_eV": 0.0, "distance_to_the_conduction_bottom_of_the_other_spin_eV": 0.95, "hole_mass_mₑ": 4.8, "hole_masses_by_direction_mₑ": {"at 4° from the normal to the bc plane": 2.6, "at 4° from b": 4.8, "at 2° from the normal to the ab plane": 26}, "hole_density_of_states_mass_mₑ": 3.1, "effective_density_of_valence_states_at_300_K_per_cm3": 1.4e+20, "valence_top_at": "zone-boundary point k = (0.5, 0, −0.5)", "distance_to_the_next_valence_band_of_its_spin_eV": 0.1, "distance_to_the_valence_top_of_the_other_spin_eV": 0.27}, "structure": {"cell": {"a": 5.963, "b": 7.083, "c": 7.286, "alpha": 62.23, "beta": 89.83, "gamma": 89.18}, "sites": [["Pu", "1a", 0, 0, 0], ["H", "2i", 0.2838, 0.4918, 0.6532], ["Cl", "2i", 0.2348, 0.1497, 0.6827], ["Cl", "2i", 0.2355, 0.6772, 0.1541], ["Cl", "2i", 0.2402, 0.165, 0.1535], ["Cl", "2i", 0.2985, 0.6731, 0.6543]], "relaxed_in": "r²SCAN+rVV10", "starting_structure": "a calculated one from the Alexandria database"}, "ground_state": {"method": "r²SCAN+rVV10", "program": "dft", "energy_above_hull_meV_per_atom": 117, "magnetic_order": "ferromagnetic", "kind_of_order_is_decided_in_this_method": false}, "notes_on_the_results": {"notes": ["HSE06 puts the conduction bottom at zone-boundary point k = (0, 0.5, 0.5), so the electrons' masses may differ from these.", "HSE06 puts the valence top at zone-boundary point k = (0.5, 0, 0), so the holes' masses may differ from these.", "The gap of these bands, 0.62 eV, is well under HSE06's, 1.43, so their edges may be other states than the real ones, or have other shapes.", "The remaining notes are on the crystal's structure and ground state.", "The crystal's relaxation began in space group C2/m with 11 atoms in the primitive cell, and didn't keep that symmetry.", "The ground state's moments on plutonium are the spins alone, without the orbital moments that spin–orbit coupling brings. The real moments on plutonium, and their order, may be quite different, or they may vanish.", "The magnetic order is undecided, since the lowest states are too close to rank with confidence.", "The gap depends on the order: in r²SCAN+rVV10 and on the same k-points, another state, with opposed spins and no net moment, has a gap that is 0.19 eV wider."]}, "run_times": {"this_property": ["r²SCAN+rVV10 single point with band energies, 4 runs (11 atoms, 150 k-points, spin-polarised): from 91 s to 5.5 min (both of those: bands at 320 k-points) on 16 vCPUs (Intel Xeon), summing to 11 min.", "BoltzTraP2, band interpolation and Boltzmann transport (11 atoms, 13 bands, 373 irreducible k-points): 8 s on 4 vCPUs (AMD EPYC).", "Together these used 2.9 vCPU-hours."]}}